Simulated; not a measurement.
{"material": "amorphous SiO₂/largely crystalline HfO₂ with an oxide layer of 75% B and 25% Ga", "family": "dipole layers between amorphous silica and largely crystalline hafnia", "design": {"dopant": "B", "codopant": "Ga", "share": 25}, "added_cations_1e14_per_cm2": {"B": 5.44, "Ga": 1.81}, "method": "Learned potentials made this structure. NEP89 quenched the two films, and PET-MAD relaxed them, and then, with every mass set to 25 u, melted the middle of the stack at 5000 K, held it at 3200 K for 4.5 ps, cooled it to 1400 K in 9 ps and then to 100 K, and relaxed it. r²SCAN at 500 eV (PAW, Γ point, dipole correction) then relaxed it for up to 12 steps, towards 0.12 eV/Å. Atoms tagged 0 stayed where the potentials put them, and those tagged 2 moved as one body. The undoped stacks' and crystalline oxides' values were calculated beforehand in the DFT code, with the same PAW files. A threshold shift is the vacuum step of a blank, which is the same stack with a layer of HfO₂, less this stack's.", "check_against_measurements": "This method missed its check: for six elements, differences between mean shifts were 0.32 V off, where 0.25 was allowed and predicting no change gives 0.44. That supports a large change's direction, and not its size. The other quantities are unchecked. No measured shift was compared for B. No measured shift was compared for Ga.", "limits": "There is no silicon channel, gate metal or fixed charge, and the layer was put at the interface by hand. The potentials have no explicit long-range electrostatics. PET-MAD's energies favour large dipoles more than r²SCAN's do, so it probably exaggerates differences between layers. The slab's free faces can set its gap. The melt's height is fixed by an assumed volume for each oxide, which the added thickness mostly repeats.", "note": "This is one small glass. Its step scatters from glass to glass by 0.6 to 1.2 V, depending on the layer, so only the mean of many is a prediction. A state's shares are as the DFT code divides it among the atoms, and another division would give other shares.", "zero_of_the_shifts": "The blank only adds HfO₂ to HfO₂, which should shift nothing, yet its vacuum step lies 0.26 ± 0.05 V from that of the stack with no layer, for an unknown cause. So the zero of these shifts is unsure by about that much, and those from the blank were mostly more negative than the measured ones.", "threshold_shift_of_all_cells_V": {"mean": 0.026, "standard_error": 0.08, "cells": 128, "mean_from_the_stack_with_no_layer": 0.29}, "r2SCAN": {"vacuum_step_hafnia_less_silica_eV": -0.051, "slab_gap_eV": 3.661, "highest_filled_state_shares": {"O": 0.96, "Si": 0.0, "Hf": 0.04, "B": 0.0, "Ga": 0.0}, "lowest_empty_state_shares": {"O": 0.58, "Si": 0.38, "Hf": 0.01, "B": 0.01, "Ga": 0.01}, "threshold_shift_V": -1.519, "largest_force_left_eV_per_angstrom": 0.119, "dopants": {"B": {"effective_coordination_number": 3.03, "oxygen_bond_angstrom": 1.387, "share_of_its_oxygens_on_Si": 0.18, "share_of_its_oxygens_on_Hf": 0.71}, "Ga": {"effective_coordination_number": 3.84, "oxygen_bond_angstrom": 1.859, "share_of_its_oxygens_on_Si": 0.12, "share_of_its_oxygens_on_Hf": 0.88}}, "Si_O_Si_bridges": 46, "oxygens_on_one_Si": 4, "O_O_bonds": 0}, "structure_from_the_learned_potentials": {"cell_angstrom": [10.5, 10.5, 29.0], "elements": "O Si Si O O Si Si O O Si O O O O O O Si Si O O O O O Si O O O O O Si O O Si Si Si O O O O O Si O Si O O Si O Si O O O O O O Si Si Si O Si O Si O O O O O Si Si Si O O O O O O O Hf O O Hf Hf O Hf O Hf O O Hf O O O Hf O O Hf O Hf O O Hf O O O O Hf O O O Hf Hf O O O Hf O Hf O Hf O O O Hf O Hf O Hf O O O Hf O O Hf O O Hf O Hf O O O Hf O O O B O O Ga O B O B Ga B O O O O O O O B B", "tags": "01110110100100100000110011110000010110001101001101000110001101001101100012212112121121211212222111121122221221122221211121122112121112212211212211111111111111111111", "positions_angstrom": [[3.617, 1.126, 7.528], [0.4, 0.663, 11.724], [7.89, 0.712, 11.829], [7.969, 0.95, 10.234], [2.63, 7.328, 5.701], [7.021, 5.795, 11.818], [3.168, 1.681, 11.615], [6.095, 4.151, 5.938], [7.514, 7.022, 12.86], [1.507, 3.139, 6.324], [9.418, 0.23, 6.155], [1.996, 8.472, 10.07], [2.141, 4.634, 6.085], [0.182, 6.115, 6.147], [6.049, 2.924, 10.31], [10.441, 2.784, 5.991], [6.279, 2.517, 6.128], [1.749, 6.162, 6.477], [7.219, 9.412, 7.006], [8.988, 1.961, 8.078], [3.554, 0.133, 11.739], [2.903, 1.131, 17.79], [2.459, 2.173, 5.427], [8.832, 9.543, 7.107], [6.432, 4.402, 12.438], [4.167, 8.397, 11.232], [9.061, 7.918, 10.928], [1.668, 6.708, 13.401], [9.32, 8.074, 6.711], [2.61, 7.685, 8.796], [4.846, 8.746, 6.468], [6.202, 2.205, 7.727], [6.778, 5.261, 6.928], [8.442, 8.344, 12.37], [9.443, 6.507, 7.083], [0.146, 1.024, 10.148], [6.785, 1.717, 12.438], [1.699, 2.822, 7.919], [9.465, 6.393, 8.714], [7.808, 2.2, 5.676], [0.559, 5.726, 12.767], [5.859, 6.467, 10.933], [3.26, 8.761, 6.244], [0.311, 5.985, 11.142], [5.09, 1.649, 5.411], [9.194, 1.832, 6.453], [2.816, 1.828, 10.068], [2.742, 9.267, 11.281], [9.324, 9.931, 8.606], [8.27, 5.428, 10.861], [3.969, 6.852, 9.11], [2.619, 8.9, 7.722], [6.53, 4.688, 8.428], [1.262, 9.8, 11.937], [5.9, 2.962, 11.904], [3.077, 2.262, 8.555], [6.088, 8.315, 7.374], [6.265, 6.781, 6.884], [9.459, 6.427, 10.346], [1.583, 1.849, 12.336], [3.602, 1.123, 5.897], [4.289, 2.658, 12.232], [8.343, 5.433, 6.584], [1.749, 6.509, 8.084], [7.524, 9.669, 12.175], [9.542, 8.608, 13.541], [5.746, 3.326, 8.805], [9.259, 0.893, 9.267], [5.042, 7.56, 10.112], [5.972, 8.356, 9.006], [3.092, 10.142, 5.394], [4.138, 3.494, 8.655], [9.745, 4.382, 18.351], [0.25, 7.829, 21.582], [0.298, 9.58, 23.537], [5.206, 2.25, 16.145], [1.664, 9.578, 22.062], [0.75, 2.538, 14.529], [0.015, 6.703, 16.24], [6.913, 2.571, 22.081], [7.961, 7.8, 19.177], [5.502, 0.826, 21.592], [5.097, 6.653, 16.084], [2.03, 4.656, 17.681], [9.505, 4.322, 23.173], [1.609, 5.885, 19.931], [8.357, 9.576, 23.603], [6.108, 4.373, 19.26], [7.568, 3.589, 17.886], [8.024, 4.321, 21.794], [5.402, 5.172, 14.891], [6.913, 6.072, 22.08], [3.1, 9.576, 23.597], [8.359, 6.076, 23.602], [1.664, 2.577, 22.06], [8.275, 7.555, 17.177], [4.697, 7.756, 19.645], [7.235, 2.272, 15.061], [9.879, 7.479, 19.029], [6.916, 9.573, 22.076], [6.602, 7.808, 15.347], [1.586, 7.868, 17.83], [5.543, 2.572, 23.553], [5.497, 4.321, 21.594], [1.663, 6.078, 22.062], [2.779, 7.828, 21.778], [8.562, 9.828, 18.153], [8.028, 7.823, 21.789], [9.503, 7.824, 23.172], [2.844, 4.331, 19.401], [7.0, 9.427, 20.038], [5.499, 7.817, 21.594], [8.358, 2.571, 23.606], [9.505, 0.825, 23.171], [5.544, 6.07, 23.553], [6.59, 3.986, 15.948], [0.248, 4.327, 21.581], [7.62, 0.828, 19.346], [6.149, 0.576, 18.056], [5.702, 5.22, 17.433], [0.3, 2.577, 23.538], [1.102, 1.414, 18.364], [1.713, 2.683, 19.835], [4.246, 4.325, 23.175], [5.542, 9.574, 23.544], [0.536, 5.873, 18.216], [4.328, 5.857, 19.572], [2.781, 0.826, 21.776], [6.887, 2.584, 20.024], [4.246, 7.824, 23.175], [6.968, 6.199, 19.903], [5.798, 8.105, 17.985], [10.174, 8.708, 17.27], [2.777, 4.33, 21.779], [0.299, 6.076, 23.539], [7.029, 9.366, 16.602], [0.252, 0.831, 21.581], [4.248, 0.824, 23.173], [3.13, 8.94, 19.33], [4.512, 3.186, 18.873], [8.03, 0.824, 21.786], [8.661, 6.799, 15.091], [3.101, 2.577, 23.589], [3.1, 6.079, 23.594], [6.163, 0.144, 15.386], [1.963, 8.881, 18.644], [9.43, 0.987, 12.315], [0.362, 1.283, 16.505], [1.613, 7.295, 15.141], [1.131, 4.153, 12.784], [8.887, 3.341, 18.305], [0.959, 9.894, 18.714], [0.344, 1.334, 15.159], [4.61, 1.639, 17.794], [10.058, 9.504, 14.666], [9.261, 2.044, 18.683], [9.722, 5.846, 13.623], [10.46, 0.331, 14.334], [8.136, 5.092, 15.592], [3.287, 7.216, 15.775], [0.718, 8.926, 15.382], [8.955, 9.391, 15.652], [6.214, 1.496, 15.482], [1.096, 2.946, 13.317]]}, "structure_after_r2SCAN": {"cell_angstrom": [10.5, 10.5, 29.0], "elements": "O Si Si O O Si Si O O Si O O O O O O Si Si O O O O O Si O O O O O Si O O Si Si Si O O O O O Si O Si O O Si O Si O O O O O O Si Si Si O Si O Si O O O O O Si Si Si O O O O O O O Hf O O Hf Hf O Hf O Hf O O Hf O O O Hf O O Hf O Hf O O Hf O O O O Hf O O O Hf Hf O O O Hf O Hf O Hf O O O Hf O Hf O Hf O O O Hf O O Hf O O Hf O Hf O O O Hf O O O B O O Ga O B O B Ga B O O O O O O O B B", "tags": "01110110100100100000110011110000010110001101001101000110001101001101100012212112121121211212222111121122221221122221211121122112121112212211212211111111111111111111", "positions_angstrom": [[3.617, 1.126, 7.528], [0.479, 0.558, 11.713], [8.011, 0.644, 11.914], [8.068, 0.921, 10.316], [2.63, 7.328, 5.701], [7.053, 5.723, 11.73], [3.232, 1.611, 11.591], [6.095, 4.151, 5.938], [7.512, 6.906, 12.79], [1.507, 3.139, 6.324], [9.418, 0.23, 6.155], [2.014, 8.442, 10.077], [2.141, 4.634, 6.085], [0.182, 6.115, 6.147], [6.068, 2.841, 10.282], [10.441, 2.784, 5.991], [6.279, 2.517, 6.128], [1.749, 6.162, 6.477], [7.219, 9.412, 7.006], [8.988, 1.961, 8.078], [3.617, 0.062, 11.653], [3.047, 0.354, 17.752], [2.459, 2.173, 5.427], [8.832, 9.543, 7.107], [6.465, 4.346, 12.355], [4.186, 8.291, 11.268], [9.205, 7.806, 11.029], [1.656, 6.472, 13.371], [9.32, 8.074, 6.711], [2.61, 7.685, 8.796], [4.846, 8.746, 6.468], [6.202, 2.205, 7.727], [6.778, 5.261, 6.928], [8.523, 8.195, 12.468], [9.443, 6.507, 7.083], [0.203, 0.951, 10.147], [6.878, 1.675, 12.446], [1.699, 2.822, 7.919], [9.465, 6.393, 8.714], [7.808, 2.2, 5.676], [0.588, 5.489, 12.691], [5.897, 6.39, 10.834], [3.26, 8.761, 6.244], [0.375, 5.778, 11.064], [5.09, 1.649, 5.411], [9.194, 1.832, 6.453], [2.837, 1.818, 10.064], [2.788, 9.192, 11.295], [9.324, 9.931, 8.606], [8.303, 5.352, 10.781], [3.969, 6.852, 9.11], [2.619, 8.9, 7.722], [6.53, 4.688, 8.428], [1.322, 9.697, 11.972], [5.958, 2.885, 11.882], [3.077, 2.262, 8.555], [6.088, 8.315, 7.374], [6.265, 6.781, 6.884], [9.523, 6.341, 10.346], [1.669, 1.697, 12.336], [3.602, 1.123, 5.897], [4.358, 2.562, 12.224], [8.343, 5.433, 6.584], [1.749, 6.509, 8.084], [7.695, 9.59, 12.25], [9.544, 8.311, 13.712], [5.746, 3.326, 8.805], [9.296, 0.886, 9.28], [5.059, 7.521, 10.106], [5.972, 8.356, 9.006], [3.092, 10.142, 5.394], [4.138, 3.494, 8.655], [9.933, 3.511, 18.267], [0.227, 7.013, 21.581], [0.275, 8.764, 23.536], [5.369, 1.545, 16.129], [1.641, 8.762, 22.061], [0.703, 2.247, 14.488], [0.109, 6.083, 16.154], [6.89, 1.755, 22.079], [8.02, 7.017, 19.156], [5.479, 0.01, 21.591], [5.204, 5.949, 16.086], [2.197, 3.907, 17.677], [9.482, 3.506, 23.171], [1.617, 5.072, 19.909], [8.334, 8.76, 23.601], [6.196, 3.606, 19.246], [7.698, 2.874, 17.902], [8.001, 3.505, 21.793], [5.556, 4.446, 14.913], [6.89, 5.256, 22.079], [3.077, 8.76, 23.595], [8.336, 5.26, 23.601], [1.641, 1.761, 22.058], [8.368, 6.905, 17.112], [4.833, 7.024, 19.619], [7.421, 1.536, 15.087], [9.926, 6.605, 18.975], [6.893, 8.757, 22.075], [6.706, 7.122, 15.34], [1.675, 7.102, 17.825], [5.52, 1.756, 23.552], [5.474, 3.505, 21.593], [1.64, 5.262, 22.061], [2.756, 7.013, 21.777], [8.661, 8.985, 18.378], [8.005, 7.007, 21.788], [9.48, 7.008, 23.171], [2.943, 3.589, 19.431], [6.86, 8.563, 20.023], [5.476, 7.001, 21.592], [8.335, 1.755, 23.604], [9.482, 0.009, 23.17], [5.521, 5.254, 23.552], [6.764, 3.276, 15.969], [0.225, 3.511, 21.58], [7.677, 0.024, 19.42], [6.282, -0.192, 18.012], [5.849, 4.497, 17.426], [0.277, 1.762, 23.537], [1.264, 0.708, 18.333], [1.818, 1.908, 19.826], [4.223, 3.51, 23.173], [5.52, 8.758, 23.542], [0.652, 5.074, 18.148], [4.403, 5.123, 19.56], [2.758, 0.01, 21.775], [6.922, 1.782, 20.008], [4.223, 7.009, 23.173], [7.002, 5.432, 19.895], [5.875, 7.307, 17.905], [10.253, 7.984, 17.332], [2.754, 3.514, 21.777], [0.276, 5.26, 23.538], [7.125, 8.708, 16.621], [0.229, 0.015, 21.579], [4.225, 0.008, 23.172], [3.237, 8.17, 19.305], [4.598, 2.439, 18.832], [8.007, 0.008, 21.784], [8.708, 6.145, 15.096], [3.078, 1.761, 23.588], [3.078, 5.263, 23.592], [6.265, -0.572, 15.341], [2.081, 8.134, 18.606], [9.563, 0.918, 12.392], [0.557, 1.054, 16.521], [1.703, 6.841, 15.175], [1.169, 3.935, 12.797], [9.008, 2.525, 18.296], [1.087, 9.165, 18.659], [0.414, 1.03, 15.189], [4.742, 0.905, 17.754], [10.12, 9.136, 14.844], [9.289, 1.224, 18.708], [9.683, 5.532, 13.442], [10.523, -0.044, 14.464], [8.313, 4.379, 15.507], [3.397, 6.546, 15.724], [0.782, 8.459, 15.507], [9.073, 9.049, 15.893], [6.372, 0.777, 15.466], [1.113, 2.727, 13.331]]}, "run_times": ["melt and quench of 2 cells with the learned potential PET-MAD, 64 runs (164 atoms): 2,203 to 5,410 s each on 4 vCPUs (AMD EPYC, Intel Xeon).", "r²SCAN relaxation, 128 runs (164 atoms): 99 to 746 s each on 16 vCPUs (AMD EPYC, Intel Xeon).", "HSE06 single point, 4 runs (164 atoms): 382 to 985 s each on 16 vCPUs (AMD EPYC, Intel Xeon)."]}